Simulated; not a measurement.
{"formula": "Y2Cu", "space_group": "Pnma", "property": "plasma frequency and Fermi velocity", "method": {"name": "r²SCAN", "program": "The DFT code and BoltzTraP2 26.3.1", "known_error": "In our tests on 28 metals, its plasma frequencies missed the measured ones by 13% in the median and were mostly too high, most of all in the magnets Fe and FeSn, at 1.7 and 2.6 times the measured."}, "notes": ["BoltzTraP2 interpolated the bands from 833 irreducible k-points. The sums over the Fermi surface are at 300 K, without spin–orbit coupling. The plasma frequency is Drude's, unscreened. All electrons are taken to have one mean free path λ, which isn't calculated. Correlations that make electrons heavier are left out."], "structure": {"cell": {"a": 6.931, "b": 4.95, "c": 8.67}, "sites": [["Y", "4c", 0.0148, 0.25, 0.1708], ["Y", "4c", 0.14, 0.25, 0.5885], ["Cu", "4c", 0.2417, 0.25, 0.9035]], "relaxed_in": "r²SCAN", "starting_structure": "a calculated one from the Alexandria database"}, "values": {"plasma_frequency_eV": 2.26, "rms_fermi_velocity_1e5_m_per_s": 2.46, "resistivity_times_mean_free_path_1e-16_ohm_m2": 25.9, "lowest_plasma_frequency_eV": 1.87, "highest_plasma_frequency_eV": 2.78, "resistivity_times_mean_free_path_along_best_axis_1e-16_ohm_m2": 17.2, "resistivity_times_mean_free_path_along_worst_axis_1e-16_ohm_m2": 39.5}, "ground_state": {"method": "r²SCAN", "program": "dft", "energy_above_hull_meV_per_atom": 3, "magnetic_order": "none"}, "notes_on_the_results": {"notes": ["The plasma frequency is 2.78 eV along a, 2.01 along b and 1.87 along c, with a root mean square of 2.26. On their own k-mesh, these sums have 0.80 states per eV and atom at the Fermi level.", "The resistivity times λ is 17.2 × 10⁻¹⁶ Ω m² along a, 31.0 along b and 39.5 along c, with a harmonic mean of 25.9."]}, "run_times": {"this_property": ["r²SCAN single point with band energies, 7 runs (12 atoms, 144 k-points): from 10 s (bands at 54 k-points) to 61 s (bands at 833 k-points) on 16 vCPUs, summing to 3.0 min.", "BoltzTraP2, band interpolation and Boltzmann transport, 4 runs (12 atoms, 10 bands): from 4 s (54 irreducible k-points) to 8 s (833 irreducible k-points) on 4 vCPUs (AMD EPYC), summing to 20 s.", "Together these used 50 vCPU-minutes."]}}